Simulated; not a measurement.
{"formula": "Sc2RhAl", "space_group": "F-43m", "property": "orbital make-up of the electronic states", "method": {"name": "r²SCAN, with Löwdin's projections of the states", "program": "our DFT code", "known_error": "In our tests on 61 crystals, our DFT code and VASP agreed within 0.05 eV on a centre and 1 point on a share nine times in ten, but another choice of orbitals often changes a share by 10 to 60% of itself, and typically moves a centre by 0.1 eV, or by 0.3 for an early metal's d and 0.7 for a metal's p."}, "notes": ["Our DFT code projects the states on free atoms' orbitals, made orthogonal by Löwdin's method, and our own script averages over energy, so counts and shares are approximate.", "A shell's centre is the mean energy of the middle 80% of its filled states, over all its element's atoms, and its marks are the means around their 10% and 90% points. Its count includes its share of the bonds, so a formally empty shell has one too.", "Energies are from the valence-band top, and states are counted down to −12 eV, or −17 for Sc 3d and Al 3p. A shell may have gaps between its marks, so its centre is a mean and needn't be a level. Weight in a distant band can pull a mark far out, and the centre too.", "The shares of the highest filled and the lowest empty state are means over any states that are degenerate with them. Those within 0.3 eV can differ, since a flatter band nearby can outweigh that state.", "The rest of the states lies in shells that aren't named, such as most elements' outer s, or in no orbital, as between the atoms. Most metals' empty p shells aren't projected on, so their neighbours' counts and shares take in part of that weight.", "The d shell of Sc is wide enough to take in part of the neighbours' states, so its weight in the filled states can be too high.", "The remaining notes are on the crystal's structure and ground state.", "In an intermetallic compound, boride, carbide or silicide of a transition metal, the gap in r²SCAN can be too wide as well as too narrow."], "caution": "The crystal's structure or ground state is in some doubt; see the notes after the results.", "values": {"filled_shells": {"Sc 3d": {"electrons_per_atom": 1.9, "centre_eV": -2.05, "lower_mark_eV": -4.5, "upper_mark_eV": -0.6}, "Rh 4d": {"electrons_per_atom": 8.3, "centre_eV": -2.74, "lower_mark_eV": -3.8, "upper_mark_eV": -1.6}, "Al 3p": {"electrons_per_atom": 2.6, "centre_eV": -2.57, "lower_mark_eV": -4.4, "upper_mark_eV": -0.8}}, "shares_within_0.3_eV_of_the_valence_band_top_percent": {"Sc 3d": 67, "Al 3p": 14, "Rh 4d": 11, "the rest": 8}, "shares_within_0.3_eV_of_the_conduction_band_bottom_percent": {"Sc 3d": 83, "Rh 4d": 7, "Al 3p": 2, "the rest": 8}, "shares_of_the_highest_filled_state_percent": {"Sc 3d": 83, "Rh 4d": 6, "Al 3p": 5, "the rest": 6}, "shares_of_the_lowest_empty_state_percent": {"Sc 3d": 85, "Rh 4d": 2, "Al 3p": 2, "the rest": 10}}, "structure": {"cell": {"a": 6.485}, "sites": [["Sc", "4a", 0, 0, 0], ["Sc", "4c", 0.25, 0.25, 0.25], ["Rh", "4b", 0.5, 0.5, 0.5], ["Al", "4d", 0.75, 0.75, 0.75]], "relaxed_in": "r²SCAN", "starting_structure": "a calculated one from the Open Quantum Materials Database"}, "ground_state": {"method": "r²SCAN", "program": "our DFT code", "energy_above_hull_meV_per_atom": 89, "magnetic_order": "none"}, "notes_on_the_results": {"notes": ["The remaining notes are on the crystal's structure and ground state.", "Another structure of this formula, one from Alexandria in space group P4/mmm, lies 60 meV per atom below the crystal."]}, "run_times": {"this_property": ["Our DFT code, r²SCAN single point with density of states (4 atoms, 8×8×8 k-mesh, 15×15×15 k-mesh for the density of states): 21 s on 4 vCPUs (Intel Xeon)."]}}